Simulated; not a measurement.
{"formula": "K3Tm2SbTe6", "space_group": "C2/m", "property": "relaxed structure and formation energy", "method": {"name": "r²SCAN+rVV10", "program": "our DFT code"}, "notes": ["A learned potential took the relaxation's first steps, and DFT finished it. No distortion of lower symmetry was looked for, except any that an order of spins or orbitals brings, so the crystal may be unstable against one.", "The values with spin–orbit coupling rest on a further run, with no atom moved. All the others leave it out. In our tests on six compounds, our DFT code and VASP differed by 0.01 eV per atom on average in the coupling's effect on the formation energy.", "The hull is built from a list of measured and predicted phases of these elements, in the same method. Most of those were relaxed by a learned potential and then loosely by DFT, which in a few left the potential's cell as it was.", "A label such as K1 counts that element's sites, in the structure's order.", "The formation energy is relative to bcc K, hcp Tm (taken without spin, though weak 5d moments would lower that metal by about 25 meV per atom in r²SCAN with 4f frozen), rhombohedral Sb and trigonal Te.", "Our list of phases has no other structure of this formula, so none was compared.", "Tm is calculated as trivalent, with its 4f electrons held in the core, so their moment and levels are left out. Its PAW file is pslibrary's, regenerated with an added f projector that was set by agreement with VASP.", "Holding 4f in the core leaves false steps in formation energy from one lanthanide to the next. The energy above the hull mostly cancels these steps. A frozen 4f shell overstates the lanthanides' contraction. In our r²SCAN tests against measured cells, insulators' volumes were typically 2% too large with Pr or Nd and 1 to 2% too small with Dy to Tm, against 0.5% too large with Y, La or Lu. Tm's empty 4f level may really lie below the conduction band, and narrow the gap.", "The gap in r²SCAN+rVV10 is usually too narrow, unless a real 4f level lies inside it.", "With spin–orbit coupling a gap in r²SCAN+rVV10 is usually too narrow, so it needn't be nearer the real one than the gap without.", "Its values with spin–orbit coupling are our DFT code's without it, plus the changes that VASP finds in r²SCAN, since our DFT code can't add it with our PAW files that hold 4f electrons in the core."], "values": {"formation_energy_eV_per_atom": -1.288, "energy_above_hull_meV_per_atom": 1, "band_gap_eV": 2.19, "gap_is_direct": false, "least_direct_gap_eV": 2.28, "density_g_per_cm3": 5.4, "volume_Å3_per_atom": 34.42, "magnetic_order_without_4f_moments": "none", "formation_energy_with_spin_orbit_eV_per_atom": -1.274, "band_gap_with_spin_orbit_eV": 2.01, "least_direct_gap_with_spin_orbit_eV": 2.06, "dimensions_of_bonding": 3, "is_polar": false, "nearest_neighbours_Å": {"Tm–Te": 3.06, "Sb–Te": 3.08, "K–Te": 3.47}, "neighbours": {"K1": "6 Te (2 at 3.47 and 4 at 3.49 Å) [KTe₆ octahedron, angles 79 to 101°]", "K2": "6 Te (4 at 3.48 and 2 at 3.49 Å) [KTe₆ octahedron, angles 79 to 102°]", "Tm": "6 Te at 3.06 Å [TmTe₆ octahedron]", "Sb": "6 Te at 3.08 Å [SbTe₆ octahedron, angles 87 to 93°]", "Te1": "2 Tm at 3.06 Å, 1 Sb at 3.08 Å and 3 K (1 at 3.47 and 2 at 3.48 Å)", "Te2": "2 Tm at 3.06 Å, 1 Sb at 3.08 Å and 3 K (1 at 3.48 and 2 at 3.49 Å)"}, "lowest_mixture_of_other_formulas": [{"formula": "KTmTe2", "space_group": "R-3m", "share_of_atoms": 0.667, "formation_energy_eV_per_atom": -1.629, "structure_is_by_analogy": true}, {"formula": "KSbTe2", "space_group": "R-3m", "share_of_atoms": 0.333, "formation_energy_eV_per_atom": -0.611, "structure_is_by_analogy": true}], "energy_above_that_mixture_meV_per_atom": 1}, "structure": {"cell": {"a": 7.684, "b": 13.307, "c": 8.476, "beta": 107.59}, "sites": [["K", "2a", 0, 0, 0], ["K", "4g", 0, 0.3348, 0], ["Tm", "4h", 0, 0.1668, 0.5], ["Sb", "2d", 0, 0.5, 0.5], ["Te", "4i", 0.2337, 0, 0.7075], ["Te", "8j", 0.2371, 0.3324, 0.708]], "relaxed_in": "r²SCAN+rVV10", "before_relaxation": {"source": "a calculated one from the Alexandria database", "space_group": "C2/m", "cell": {"a": 7.77, "b": 13.46, "c": 8.617, "beta": 107.49}, "sites": [["K", "2a", 0, 0, 0], ["K", "4g", 0, 0.3348, 0], ["Tm", "4h", 0, 0.1669, 0.5], ["Sb", "2d", 0, 0.5, 0.5], ["Te", "4i", 0.2328, 0, 0.7045], ["Te", "8j", 0.2361, 0.3324, 0.7051]]}}, "notes_on_the_results": {"notes": ["Through its 6 Te, Tm shares edges with 3 Tm and 3 Sb. Through its 6 Te, Sb shares edges with 6 Tm. That count leaves out K.", "No moments survive from a start with parallel spins.", "The band gap is indirect, from a point near k = (0.21, 0.08, 0) to the zone-boundary point k = (0, 1, 0). The least direct gap lies at a point near k = (0.04, 0.42, 0). Here k is in the reciprocal axes of the conventional cell.", "In VASP's r²SCAN, the gap with spin–orbit coupling is 2.04 eV, against 2.22 eV without it. Its band edges weren't searched for again with spin–orbit coupling, so its gap with that may be too wide."], "on_the_method": {"known_error": "On compounds with a large volume per atom in our tests, it missed measured formation enthalpies by 0.06 eV per atom and volumes by 1.7% on average. Its competing phases and elements may have used any of our builds. Put on one zero, their energies agreed within 0.13 meV per atom in nine of ten, but about one magnetic run in fifty ended in another state."}}, "run_times": {"relaxation_and_ground_state": ["The learned potential PET-OMat, first guess at the structure, which DFT may not use (12 atoms): 12 s on 4 vCPUs (Intel Xeon).", "Our DFT code, r²SCAN+rVV10 single point (12 atoms, 3×3×3 k-mesh, spin-polarised): 42 s on 4 vCPUs (Intel Xeon).", "Our DFT code, r²SCAN+rVV10 single point (12 atoms, 100 k-points): 11 s on 16 vCPUs (Intel Xeon).", "Our DFT code, r²SCAN+rVV10 relaxation (12 atoms, 3×3×3 k-mesh, 5 steps): 17 s on 16 vCPUs (Intel Xeon).", "Our DFT code, r²SCAN+rVV10 single point with band energies, 2 runs (12 atoms, 3×3×3 k-mesh): 14 s (bands at 57 k-points) and 18 s (bands at 74 k-points) on 16 vCPUs (Intel Xeon).", "Our DFT code, r²SCAN+rVV10 single point with band energies (12 atoms, 3×3×3 k-mesh, bands at 15 k-points): 31 s on 4 vCPUs (Intel Xeon)."]}}